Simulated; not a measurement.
{"property": "formation energy and charge levels of a defect in a 2D semiconductor or insulator", "host": "monolayer InSe (GaSe type)", "formula": "InSe", "defect": "Al on a site of In beside an adatom of H", "symbol": "Al_In–H_ad", "series": ["Atoms on a site of In, beside an adatom of H, in monolayer InSe, with what is put in changing", "Monolayers with Al on the site of a cation beside H as an adatom, with the host changing"], "method": "Plane-wave PAW DFT in our DFT code, on a free-standing monolayer that repeats only in its plane, with no symmetry and no vibrations. r²SCAN+rVV10 made 101 rough relaxations in a cell of 36 sites at one k-point, from different sites, remade bonds, random moves and net spins, and from the lowest neutral shapes among 120 relaxations in a learned potential. The search had no starts from the learned potential PET-MAD. In 3,051 other cases its starts gave a neutral form over 0.1 eV (4% of a typical gap) below the other first starts' in 1.0%, and such a form of another defect in 2.4%. That test covered only neutral states. r²SCAN+rVV10 relaxed the lowest few at each charge in the main cell of 144 sites at Γ, and HSE06, which has no dispersion here, relaxed the lowest few of those, and each charge's shape at the next. r²SCAN+rVV10 also tried HSE06's lowest. rev-vdW-DF2 relaxed only r²SCAN+rVV10's lowest, or failing that HSE06's. Each of these three functionals has its own lattice, which is held. Forces were brought under 0.025 eV/Å. The charges from −2 to +2 were tried. The screened hybrid is a single point on HSE06's structure. It is r²SCAN with a share of exact exchange that follows the sheet's calculated screening, from 14% at short range to 100% at long range. Spin–orbit coupling is only in the values that name it, which are single points with any moment along the normal. Each listed charge's lowest state in the main cell was tested by our DFT code's search for lower electronic states. A charged cell is corrected to a lone defect by our own form of the dielectric-slab correction (after Komsa and others, Phys. Rev. X 4, 031044), with r²SCAN+rVV10's static polarisabilities and the far atoms' potentials. The large cell has 256 sites.", "lab_check_and_known_error": "This kind missed its lab check for levels, sites and ionisation energies, and passed it for the type of doping. The levels were measured by tunnelling in Mo and W dichalcogenides on substrates, while these sheets are free, and are themselves uncertain by 0.1 to 0.35 eV. With spin–orbit shifts added, HSE06's one-electron levels missed 21 measured depths by 0.30 eV on average (14% of the gap, against a mark of 10%), mostly by being shallower, and ordered 87% of clearly different pairs rightly. Its charge transition levels missed 12 by 0.29 eV (15%), the screened hybrid's by 0.27 (14%), and both ordered only 55% rightly. HSE06 had the measured type of doping in 24 of 26 cases, and the site, shape or spin in 10 of 14, some of them measured on thicker crystals, and two hosts' ionisation energies missed by 3% on average. Before doubtful measurements were set aside those were 25 of 29, 10 of 15 and, for three hosts, 6%. No formation energy was checked against a measurement. In r²SCAN+rVV10, and mostly in Mo and W dichalcogenides, a cell about twice as large moved formation energies and levels by 0.02 eV on average (under 1% of the mean energy or gap), though a shallow carrier's can move by 0.2. In that functional VASP repeated 49 formation energies to 0.02 eV on average (0.7% of their mean size), and 99 levels to under 0.01 eV (0.3% of the gap). In 59 cases from across this kind, a search with three times the starts found an HSE06 state that was over 0.1 eV lower (4% of a typical gap) at 10 of 195 charges, by up to 0.85 eV, though at none in a Mo or W dichalcogenide.", "definitions": "A defect counts as named while its guests stay near their sites and no other atom leaves its own by most of a bond. Other defects of the same atoms, such as swaps, weren't searched in full. Charge transition levels are thermodynamic, between the lowest shapes and spins found at each charge, and include the weakly screened energy of charging a sheet in vacuum. Of the band gaps, only the screened hybrid's and G₀W₀'s have that energy too, so a level just beyond another method's edge (a negative depth) can be inside a free sheet's gap. The screened hybrid's depths can be a few tenths of an eV too large, as its gap is mostly wider than G₀W₀'s and lacks spin–orbit coupling. A substrate or a dielectric would narrow the gap, and make donors and acceptors shallower. A carrier spreads over the cell if its mean weight on the outer half of the atoms is over 60% of that on all. A charge that is only such a carrier isn't counted, and a method that doesn't hold a charge has no value for its levels. A defect that is positive at mid-gap acts as a donor, and one that is negative as an acceptor, while a neutral one may still be a deep trap. There two charges are given where a level lies within 0.1 eV, and a neutral defect's spread carrier counts as given up. The screening length is 2π times the in-plane polarisability. One-electron levels are Kohn–Sham eigenvalues above that method's valence band, aligned by the far atoms with no charge correction. They're among the ten bands on either side of the last filled one, less those that spread over the cell. Without spin or spin–orbit coupling each holds two electrons. HSE06's solid reservoirs have r²SCAN+rVV10's cells, which are scaled to its own minimum unless they hold layers, chains or molecules. In a limit that is rich in one of the host's elements, the monolayer sets the other's, and no further compound is considered. A method in which the monolayer is unstable against its elements has no such limits. Heights count from the bent sheet, and nearest atoms are in Å from the defect's middle, with z along the normal. Moments are Hirshfeld's. A small v is a vacancy.", "notes": ["In HSE06 and r²SCAN+rVV10 neutral Al_In–H_ad is metastable, since the same atoms are lower as another defect, which is described at the end. No barrier between them was calculated, and no other neutral value is of that form.", "At the charge +2, r²SCAN+rVV10 didn't hold a further hole at the defect.", "At the charge -2, r²SCAN+rVV10 didn't hold a further electron at the defect."], "host_values": {"lattice_constants_Å": {"HSE06": [4.039], "r²SCAN+rVV10": [4.007], "rev-vdW-DF2": [4.049]}, "bonds_in_HSE06_Å": {"In–Se": [2.65], "In–In": [2.8]}, "band_gap_eV": {"HSE06": 2.27, "screened hybrid": 3.18, "r²SCAN+rVV10": 2.07, "rev-vdW-DF2": 1.46, "r²SCAN+rVV10 with spin–orbit coupling": 2.05, "G₀W₀ from r²SCAN, on HSE06's structure": 3.02}, "valence_band_from_the_vacuum_eV": {"HSE06": -6.43, "screened hybrid": -6.95, "r²SCAN+rVV10": -6.27, "rev-vdW-DF2": -6.16, "r²SCAN+rVV10 with spin–orbit coupling": -6.24}, "static_screening_length_in_r²SCAN+rVV10_Å": 40.1, "carriers_trapped_by_the_perfect_sheet": {"about": "In the same cells and methods, the sheet with no defect was searched for a pair of holes or of electrons that traps itself, from joined atoms and broken bonds, and in HSE06 for a single carrier, from a few distortions. A positive depth means that they are lower trapped than in the band, and a negative one that the state is metastable. No barrier to trapping was calculated, and none of this was checked against a measurement.", "states": [{"carriers": "a hole", "structure_in_HSE06": "No bond is made or broken. The largest moment is 0.09 μB, on Se.", "transition": "(+1/0)", "above_the_valence_band_eV": {"HSE06": -0.24, "screened hybrid": 0.2}}, {"carriers": "two holes", "structure_in_HSE06": "One In lies 1.09 Å outwards from a site of In, with 3 Se at 2.52 Å. One In lies 1.09 Å outwards from a site of In, with 3 Se at 2.52 Å. Those two sites are 2.80 Å apart, one above the other.", "transition": "(+2/0)", "above_the_valence_band_eV": {"HSE06": -0.41, "screened hybrid": -0.05, "r²SCAN+rVV10": -0.74}}]}, "formation_energy_eV_per_formula_unit": {"HSE06": -1.29, "r²SCAN+rVV10": -1.2, "rev-vdW-DF2": -0.89}}, "formation_energy_when_neutral_eV": {"caution": "Some of these results are doubtful; see the notes after them.", "from fcc Al, H₂ gas and solid In (I4/mmm)": {"HSE06": 1.19, "r²SCAN+rVV10": 1.21, "rev-vdW-DF2": 0.94, "r²SCAN+rVV10 in the large cell": 1.21}, "on the two limits": "They are lower bounds, since a guest's own compounds with the host's elements may form first, which can raise them by several eV.", "In-rich, with Al from fcc Al and H from H₂ gas": {"HSE06": 1.19, "r²SCAN+rVV10": 1.21, "rev-vdW-DF2": 0.94}, "Se-rich, with Al from fcc Al and H from H₂ gas": {"HSE06": -0.1, "r²SCAN+rVV10": 0.01, "rev-vdW-DF2": 0.05}, "notes_on_the_results": {"caution": ["At the charge 0 the same atoms were 0.4 eV lower as another defect, in HSE06, which isn't counted."]}}, "energy_to_part_it_into_its_two_neutral_defects_eV": {"HSE06": 0.07, "r²SCAN+rVV10": 0.1, "rev-vdW-DF2": 0.05}, "charge_with_the_Fermi_level_at_mid_gap": {"HSE06": "+1", "screened hybrid": "+1", "r²SCAN+rVV10": "+1", "rev-vdW-DF2": "+1"}, "charges_stable_within_the_gap": {"HSE06": [1, -1], "screened hybrid": [1, -1]}, "charge_transition_levels": [{"transition": "(+1/0)", "caution": "Some of these results are doubtful; see the notes after them.", "from_the_vacuum_eV": {"HSE06": -4.65, "screened hybrid": -4.75, "r²SCAN+rVV10": -4.76, "rev-vdW-DF2": -4.86, "r²SCAN+rVV10 with spin–orbit coupling": -4.75, "r²SCAN+rVV10 in the large cell": -4.76}, "above_the_valence_band_eV": {"HSE06": 1.78, "screened hybrid": 2.19, "r²SCAN+rVV10": 1.51, "rev-vdW-DF2": 1.3, "r²SCAN+rVV10 with spin–orbit coupling": 1.49, "r²SCAN+rVV10 in the large cell": 1.51}, "below_the_conduction_band_eV": {"HSE06": 0.49, "screened hybrid": 0.99, "r²SCAN+rVV10": 0.56, "rev-vdW-DF2": 0.16, "r²SCAN+rVV10 with spin–orbit coupling": 0.56, "r²SCAN+rVV10 in the large cell": 0.56}, "notes_on_the_results": {"caution": ["At the charge 0 the same atoms were 0.4 eV lower as another defect, in HSE06, which isn't counted. In HSE06 the charge 0 is never the lowest (negative U)."]}}, {"transition": "(0/-1)", "caution": "Some of these results are doubtful; see the notes after them.", "from_the_vacuum_eV": {"HSE06": -4.79, "screened hybrid": -4.83, "r²SCAN+rVV10": -4.79, "rev-vdW-DF2": -4.95, "r²SCAN+rVV10 with spin–orbit coupling": -4.79, "r²SCAN+rVV10 in the large cell": -4.79}, "above_the_valence_band_eV": {"HSE06": 1.64, "screened hybrid": 2.11, "r²SCAN+rVV10": 1.48, "rev-vdW-DF2": 1.21, "r²SCAN+rVV10 with spin–orbit coupling": 1.46, "r²SCAN+rVV10 in the large cell": 1.48}, "below_the_conduction_band_eV": {"HSE06": 0.62, "screened hybrid": 1.07, "r²SCAN+rVV10": 0.59, "rev-vdW-DF2": 0.25, "r²SCAN+rVV10 with spin–orbit coupling": 0.59, "r²SCAN+rVV10 in the large cell": 0.59}, "notes_on_the_results": {"caution": ["At the charge 0 the same atoms were 0.4 eV lower as another defect, in HSE06, which isn't counted. At the charge -1 the same atoms were 0.6 eV lower as another defect, in r²SCAN+rVV10's rough search, which isn't counted. In HSE06 the charge 0 is never the lowest (negative U)."]}}, {"transition": "(+1/-1)", "caution": "Some of these results are doubtful; see the notes after them.", "from_the_vacuum_eV": {"HSE06": -4.72, "screened hybrid": -4.79, "r²SCAN+rVV10": -4.77, "rev-vdW-DF2": -4.9, "r²SCAN+rVV10 with spin–orbit coupling": -4.77, "r²SCAN+rVV10 in the large cell": -4.77}, "above_the_valence_band_eV": {"HSE06": 1.71, "screened hybrid": 2.15, "r²SCAN+rVV10": 1.5, "rev-vdW-DF2": 1.25, "r²SCAN+rVV10 with spin–orbit coupling": 1.47, "r²SCAN+rVV10 in the large cell": 1.5}, "below_the_conduction_band_eV": {"HSE06": 0.55, "screened hybrid": 1.03, "r²SCAN+rVV10": 0.57, "rev-vdW-DF2": 0.21, "r²SCAN+rVV10 with spin–orbit coupling": 0.58, "r²SCAN+rVV10 in the large cell": 0.57}, "notes_on_the_results": {"caution": ["At the charge -1 the same atoms were 0.6 eV lower as another defect, in r²SCAN+rVV10's rough search, which isn't counted."]}}], "agreement_of_the_methods": "HSE06, r²SCAN+rVV10 and rev-vdW-DF2 agree on the sign of the formation energy from the elements, and span 0.27 eV, or 22% of the largest. HSE06, screened hybrid, r²SCAN+rVV10 and rev-vdW-DF2 agree on its charge at mid-gap. From the vacuum, the 4 functionals' (+1/0) levels span 0.21 eV, or 9% of HSE06's gap. From the vacuum, the 4 functionals' (0/-1) levels span 0.16 eV, or 7% of HSE06's gap. From the vacuum, the 4 functionals' (+1/-1) levels span 0.18 eV, or 8% of HSE06's gap.", "states": [{"charge": 1, "method": "HSE06", "net_spin_μB": 0, "structure": "One Al lies 0.14 Å outwards and 0.07 Å sideways from a site of In, with 3 Se at 2.42 (×2) and 2.44 Å and 1 In at 2.70 Å. One H lies 1.03 Å beyond the sheet's outer plane of atoms, in line with a site of Se along the normal, with 1 Se at 1.47 Å. The Al and the H are 5.70 Å apart.", "Bader_charges_e": ["Al +2.01", "H -0.01"], "one_electron_levels_in_the_gap_eV": {"HSE06": [], "r²SCAN+rVV10 with spin–orbit coupling": []}, "charge_correction_eV": 0.69, "nearest_atoms": ["Al 1.00 0.58 1.57", "H -1.00 -0.58 -3.64", "Se -1.05 -0.60 -2.17", "Se 0.95 2.77 2.58", "Se 2.88 -0.56 2.59", "Se -0.96 -0.55 2.47", "In 1.22 0.71 -1.12", "In -1.07 -3.24 -1.34", "In -3.35 0.70 -1.34", "In 4.98 0.58 1.37", "In 2.99 4.03 1.37", "In -1.08 4.02 1.38", "In 2.94 -2.95 1.39", "In -3.13 0.61 1.44", "In -1.04 -3.01 1.44", "Se 2.95 -0.59 -2.64", "Se 0.96 2.85 -2.64"], "next_states_found": [{"higher_by_eV": {"HSE06": 0.11}, "net_spin_μB": 0, "structure": "One Al lies 0.08 Å outwards and 0.26 Å sideways from a site of In, with 3 Se at 2.40 (×2) and 2.54 Å and 1 In at 2.69 Å. One H lies 1.01 Å beyond the sheet's outer plane of atoms, in line with a site of Se along the normal, with 1 Se at 1.47 Å. The Al and the H are 3.24 Å apart."}, {"higher_by_eV": {"HSE06": 0.39}, "net_spin_μB": 0, "structure": "One Se lies 1.04 Å from the sheet's middle plane, bridging two atoms, with 1 Al at 2.45 Å and 3 In at 2.71 and 2.92 (×2) Å. One Al lies 1.44 Å outwards from a site of In, with 1 H at 1.57 Å and 3 Se at 2.42 (×2) and 2.45 Å. From it, that site's other neighbours are 1 In at 4.34 Å. One H lies 1.50 Å outwards and 1.34 Å sideways from a site of Se, with 1 Al at 1.57 Å. From it, that site's other neighbours are 2 In at 4.57 Å. The two sites are 2.64 Å apart. The sheet bends by 0.3 Å across the cell. The Al and the H are 1.56 Å apart."}]}, {"charge": 0, "method": "HSE06", "net_spin_μB": 1, "structure": "One Se lies 1.13 Å inwards and 0.44 Å sideways from a site of Se, with 1 Al at 2.42 Å and 2 In at 2.70 Å. One Al lies 1.69 Å outwards and 0.07 Å sideways from a site of In, with 1 H at 1.57 Å and 3 Se at 2.42 and 2.45 (×2) Å. From it, that site's other neighbours are 1 In at 4.42 Å. One H lies 1.95 Å beyond the sheet's outer plane of atoms, leaning from its nearest atom, with 1 Al at 1.57 Å. The two sites are 2.65 Å apart. The Al and the H are 1.58 Å apart.", "largest_moments_μB": ["In 0.42", "Se 0.15", "Se 0.15", "Se 0.09", "Se 0.08"], "Bader_charges_e": ["Se -1.14", "Al +2.22", "H -0.71"], "one_electron_levels_in_the_gap_eV": {"HSE06": ["0.91: up, filled, 54% on Se, 44% on In", "2.11: down, empty, 50% on Se, 49% on In"], "r²SCAN+rVV10 with spin–orbit coupling": ["0.87: filled", "1.70: empty"]}, "nearest_atoms": ["Se -1.09 -0.63 1.46", "Al 0.48 0.28 3.07", "H 0.06 0.03 4.57", "Se 0.57 2.71 2.78", "Se 2.63 -0.86 2.78", "In -1.43 -3.29 1.20", "In -3.56 0.41 1.20", "In 0.50 0.29 -1.35", "Se -3.45 -4.28 2.58", "Se -5.43 -0.85 2.58", "In 2.52 -3.13 1.40", "In -1.45 3.74 1.40", "In 4.55 0.35 1.41", "In 2.58 3.77 1.41", "Se 0.51 -4.33 2.63", "Se -3.50 2.61 2.63", "In -3.56 0.32 -1.59", "In -1.50 -3.25 -1.59"], "next_states_found": [{"higher_by_eV": {"HSE06": 0.05}, "net_spin_μB": 1, "structure": "One Al lies 1.82 Å outwards from a site of In, with 1 H at 1.58 Å and 3 Se at 2.44 Å. From it, that site's other neighbours are 1 In at 4.63 Å. One H lies 2.15 Å beyond the sheet's outer plane of atoms, in line with a site of In along the normal, with 1 Al at 1.58 Å. The Al and the H are 1.57 Å apart."}, {"higher_by_eV": {"HSE06": 0.12}, "net_spin_μB": 1, "structure": "One Al lies 0.15 Å outwards and 0.07 Å sideways from a site of In, with 3 Se at 2.42 (×2) and 2.44 Å and 1 In at 2.70 Å. One H lies 1.01 Å beyond the sheet's outer plane of atoms, in line with a site of Se along the normal, with 1 Se at 1.47 Å. The Al and the H are 5.69 Å apart."}]}, {"charge": -1, "method": "HSE06", "net_spin_μB": 0, "structure": "One Al lies 1.76 Å outwards from a site of In, with 1 H at 1.58 Å and 3 Se at 2.45 Å. From it, that site's other neighbours are 1 In at 4.03 Å. One H lies 2.09 Å beyond the sheet's outer plane of atoms, in line with a site of In along the normal, with 1 Al at 1.58 Å. The Al and the H are 1.59 Å apart.", "Bader_charges_e": ["Al +2.21", "H -0.71"], "one_electron_levels_in_the_gap_eV": {"HSE06": ["0.08 (×3): filled, 65% on Se, 34% on In", "0.74: filled, 54% on Se, 45% on In"], "r²SCAN+rVV10 with spin–orbit coupling": ["0.08 (×6): filled", "0.76 (×2): filled"]}, "charge_correction_eV": 0.71, "nearest_atoms": ["Al 0.00 0.00 3.18", "H 0.00 0.00 4.77", "In 0.00 0.00 -0.84", "Se 0.00 2.41 2.75", "Se 2.09 -1.21 2.75", "Se -2.09 -1.21 2.75", "In 2.00 3.43 1.34", "In -2.01 3.43 1.34", "In 1.97 -3.45 1.34", "In 3.97 0.02 1.34", "In -3.97 0.02 1.35", "In -1.97 -3.45 1.34"]}], "lowest_neutral_shapes_of_the_search": [{"method": "r²SCAN+rVV10, roughly, in the small cell", "above_the_lowest_eV": 0.0, "net_spin_μB": 1, "structure": "One Se lies 1.06 Å inwards and 0.42 Å sideways from a site of Se, with 1 Al at 2.41 Å and 2 In at 2.70 Å. One Al lies 1.71 Å outwards from a site of In, with 1 H at 1.57 Å and 3 Se at 2.41 and 2.44 (×2) Å. From it, that site's other neighbours are 1 In at 4.27 Å. One H lies 1.97 Å beyond the sheet's outer plane of atoms, leaning from its nearest atom, with 1 Al at 1.57 Å. The two sites are 2.64 Å apart. The Al and the H are 1.57 Å apart."}, {"method": "r²SCAN+rVV10, roughly, in the small cell", "above_the_lowest_eV": 0.05, "net_spin_μB": 1, "structure": "One Al lies 0.13 Å outwards and 0.07 Å sideways from a site of In, with 3 Se at 2.43 Å and 1 In at 2.71 Å. One H lies 1.14 Å beyond the sheet's outer plane of atoms, leaning from its nearest atom, with 1 Se at 1.51 Å. The Al and the H are 5.60 Å apart."}, {"method": "r²SCAN+rVV10, roughly, in the small cell", "above_the_lowest_eV": 0.06, "net_spin_μB": 1, "structure": "One Al lies 1.79 Å outwards from a site of In, with 1 H at 1.58 Å and 3 Se at 2.43 Å. From it, that site's other neighbours are 1 In at 4.38 Å. One H lies 2.11 Å beyond the sheet's outer plane of atoms, in line with a site of In along the normal, with 1 Al at 1.58 Å. The Al and the H are 1.58 Å apart."}, {"method": "r²SCAN+rVV10, roughly, in the small cell", "above_the_lowest_eV": 0.12, "net_spin_μB": 1, "structure": "One Al lies 0.17 Å outwards and 0.09 Å sideways from a site of In, with 3 Se at 2.42 (×2) and 2.48 Å and 1 In at 2.70 Å. One H lies 1.18 Å beyond the sheet's outer plane of atoms, leaning from its nearest atom, with 1 Se at 1.52 Å. The Al and the H are 2.91 Å apart."}], "the_same_neutral_atoms_as_another_defect": {"lower_by_eV": {"HSE06": 0.43, "r²SCAN+rVV10": 0.45}, "method": "HSE06", "net_spin_μB": 1, "structure": "One Al lies 0.53 Å outwards and 0.21 Å sideways from a site of In, with 1 H at 1.63 Å and 3 Se at 2.42 Å. From it, that site's other neighbours are 1 In at 3.61 Å. One H lies 1.06 Å inwards and 0.62 Å sideways from a site of In, with 1 Al at 1.63 Å. The sheet bends by 0.2 Å across the cell. The Al and the H are 1.63 Å apart."}, "run_times": ["r²SCAN+rVV10 single point in our DFT code (36 atoms): 12 s on 4 vCPUs (AMD EPYC).", "r²SCAN+rVV10 rough relaxations of the search, up to eight in turn, in our DFT code, 17 runs (37 atoms): 105 to 4,292 s each on 4 vCPUs (AMD EPYC 9755).", "relaxations with a learned potential, and not DFT (37 atoms): 3 s on one shared H100.", "r²SCAN+rVV10 single point in our DFT code, 4 runs (144 to 145 atoms): 93 to 271 s each on 16 vCPUs (AMD EPYC, AMD EPYC 9755).", "r²SCAN+rVV10 relaxation in our DFT code, in which at least one calculation stopped for want of memory, 7 runs (145 atoms): 179 to 346 s each on 16 vCPUs (AMD EPYC 9755, Intel Xeon 6975P-C).", "r²SCAN+rVV10 relaxation in our DFT code, 10 runs (145 to 257 atoms): 21 to 39 s each on one H100.", "r²SCAN+rVV10 relaxation in our DFT code, 3 runs (145 atoms): 267 to 322 s each on 16 vCPUs (AMD EPYC 9755, Intel Xeon 6975P-C).", "HSE06 single point in our DFT code (144 atoms): 19 s on one H100.", "HSE06 relaxation in our DFT code, 10 runs (145 atoms): 20 to 48 s each on one H100.", "r²SCAN+rVV10 search for a lower electronic state in our DFT code, in which at least one calculation stopped for want of memory, 5 runs (145 atoms): 221 to 562 s each on 16 vCPUs (AMD EPYC 9755).", "r²SCAN+rVV10 search for a lower electronic state in our DFT code, 5 runs (145 atoms): 20 to 29 s each on one H100.", "HSE06 search for a lower electronic state in our DFT code, 5 runs (145 atoms): 71 to 100 s each on one H100.", "screened hybrid single point in our DFT code (144 atoms): 60 s on one H200.", "screened hybrid single point with a search for a lower electronic state in our DFT code, 3 runs (145 atoms): 95 to 221 s each on one H100.", "rev-vdW-DF2 single point in our DFT code (144 atoms): 96 s on 16 vCPUs (AMD EPYC).", "rev-vdW-DF2 relaxation with a search for a lower electronic state in our DFT code, 3 runs (145 atoms): 280 to 1,063 s each on 16 vCPUs (AMD EPYC 9755).", "r²SCAN+rVV10 spin–orbit single point in our DFT code (144 atoms): 19 s on one H200.", "r²SCAN+rVV10 spin–orbit single point with a search for a lower electronic state in our DFT code, 3 runs (145 atoms): 22 to 68 s each on one H100.", "r²SCAN+rVV10 single point in our DFT code, 2 runs (145 to 256 atoms): 17 to 21 s each on one H100.", "r²SCAN+rVV10 single point in our DFT code, in which at least one calculation stopped for want of memory (145 atoms): 256 s on 16 vCPUs (AMD EPYC 9755)."]}